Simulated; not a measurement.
{"formula": "GeO2", "space_group": "Pbcn", "property": "orbital make-up of the electronic states", "method": {"name": "r²SCAN, with Löwdin's projections of the states", "program": "our DFT code", "known_error": "In our tests on 61 crystals, our DFT code and VASP agreed within 0.05 eV on a centre and 1 point on a share nine times in ten, but another choice of orbitals often changes a share by 10 to 60% of itself, and typically moves a centre by 0.1 eV, or by 0.3 for an early metal's d and 0.7 for a metal's p."}, "notes": ["Our DFT code projects the states on free atoms' orbitals, made orthogonal by Löwdin's method, and our own script averages over energy, so counts and shares are approximate.", "A shell's centre is the mean energy of the middle 80% of its filled states, over all its element's atoms, and its marks are the means around their 10% and 90% points. Its count includes its share of the bonds, so a formally empty shell has one too.", "What a shell has below the lowest energy that is counted, as in the 2s bands of N, O and F, is left out, so its count can be short.", "Energies are from the valence-band top, and states are counted down to −12 eV, or −17 for Ge 4s. A shell may have gaps between its marks, so its centre is a mean and needn't be a level. Weight in a distant band can pull a mark far out, and the centre too.", "The shares of the highest filled and the lowest empty state are means over any states that are degenerate with them. Those within 0.3 eV can differ, since a flatter band nearby can outweigh that state.", "The rest of the states lies in shells that aren't named, such as most elements' outer s, or in no orbital, as between the atoms.", "The remaining notes are on the crystal's structure and ground state.", "The gap in r²SCAN is typically 20 to 30% too narrow, by our tests."], "values": {"filled_shells": {"Ge 4s": {"electrons_per_atom": 0.6, "centre_eV": -8.14, "lower_mark_eV": -9.4, "upper_mark_eV": -5.1}, "Ge 4p": {"electrons_per_atom": 1.0, "centre_eV": -4.91, "lower_mark_eV": -7.3, "upper_mark_eV": -2.7}, "O 2p": {"electrons_per_atom": 5.0, "centre_eV": -2.99, "lower_mark_eV": -7.2, "upper_mark_eV": -0.5}}, "shares_within_0.3_eV_of_the_valence_band_top_percent": {"O 2p": 98, "the rest": 1}, "shares_within_0.3_eV_of_the_conduction_band_bottom_percent": {"Ge 4s": 58, "O 2p": 7, "Ge 4p": 1, "the rest": 34}, "shares_of_the_highest_filled_state_percent": {"O 2p": 99, "the rest": 1}, "shares_of_the_lowest_empty_state_percent": {"Ge 4s": 61, "O 2p": 3, "the rest": 35}}, "structure": {"cell": {"a": 4.311, "b": 5.326, "c": 4.771}, "sites": [["Ge", "4c", 0, 0.1578, 0.25], ["O", "8d", 0.2319, 0.1133, 0.5793]], "relaxed_in": "r²SCAN", "starting_structure": "a calculated one from the Materials Project"}, "ground_state": {"method": "r²SCAN", "program": "our DFT code", "energy_above_hull_meV_per_atom": 36, "magnetic_order": "none"}, "notes_on_the_results": {"notes": ["The remaining notes are on the crystal's structure and ground state.", "The crystal lies 36 meV per atom above another structure of this formula, one from the Materials Project in space group P4_2/mnm."]}, "run_times": {"this_property": ["Our DFT code, r²SCAN single point with density of states (12 atoms, 180 k-points, 1,716-point k-mesh for the density of states): 9 s on 16 vCPUs (AMD EPYC)."]}}